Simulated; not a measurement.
{"formula": "Hf8Ni21", "space_group": "P-1", "property": "relaxed structure and formation energy", "method": {"name": "r²SCAN", "program": "dft", "known_error": "On alloys and other crystals with few anions or none in our tests, it missed measured formation enthalpies by 0.05 eV per atom and volumes by 1.5% on average. Its competing phases and elements may have used any of our builds. Put on one zero, their energies agreed within 0.13 meV per atom in nine of ten, but about one magnetic run in fifty ended in another state."}, "notes": ["A learned potential took the relaxation's first steps, and DFT finished it. No distortion of lower symmetry was looked for, except any that an order of spins or orbitals brings, so the crystal may be unstable against one.", "The values with spin–orbit coupling rest on a further run, with no atom moved. All the others leave it out.", "The hull is built from a list of measured and predicted phases of these elements, in the same method. Most of those were relaxed by a learned potential and then loosely by DFT, which in a few left the potential's cell as it was.", "In our tests the cohesive energies of 22 transition metals missed by 0.4 eV per atom on average, and a compound carries its elements' errors in proportion.", "The states at the Fermi level are averaged over about 0.1 eV.", "A label such as Hf1 counts that element's sites, in the structure's order.", "The formation energy is relative to hcp Hf and ferromagnetic fcc Ni.", "Our list of phases has no other structure of this formula, so none was compared."], "structure": {"cell": {"a": 6.365, "b": 7.943, "c": 8.456, "alpha": 75.13, "beta": 68.09, "gamma": 75.27}, "sites": [["Hf", "2i", 0.0695, 0.9044, 0.3148], ["Hf", "2i", 0.2481, 0.437, 0.0341], ["Hf", "2i", 0.2468, 0.56, 0.6081], ["Hf", "2i", 0.4325, 0.9629, 0.7534], ["Ni", "1a", 0, 0, 0], ["Ni", "2i", 0.0983, 0.2814, 0.8466], ["Ni", "2i", 0.0981, 0.7589, 0.8475], ["Ni", "2i", 0.1189, 0.5551, 0.3495], ["Ni", "2i", 0.1363, 0.2123, 0.3432], ["Ni", "2i", 0.2875, 0.8867, 0.5301], ["Ni", "2i", 0.3031, 0.2448, 0.5422], ["Ni", "2i", 0.3163, 0.0986, 0.0369], ["Ni", "2i", 0.318, 0.7437, 0.0482], ["Ni", "2i", 0.4841, 0.7077, 0.2747], ["Ni", "2i", 0.4847, 0.3828, 0.2446]], "relaxed_in": "r²SCAN", "before_relaxation": {"source": "a calculated one from the Materials Project", "space_group": "P-1", "cell": {"a": 6.41, "b": 7.985, "c": 8.528, "alpha": 75.13, "beta": 68.13, "gamma": 75.46}, "sites": [["Hf", "2i", 0.0698, 0.9033, 0.3145], ["Hf", "2i", 0.247, 0.437, 0.0342], ["Hf", "2i", 0.2478, 0.5622, 0.6073], ["Hf", "2i", 0.4312, 0.9634, 0.7547], ["Ni", "1a", 0, 0, 0], ["Ni", "2i", 0.0991, 0.2828, 0.8453], ["Ni", "2i", 0.0986, 0.7584, 0.8471], ["Ni", "2i", 0.1191, 0.5538, 0.3499], ["Ni", "2i", 0.1364, 0.2111, 0.3429], ["Ni", "2i", 0.2869, 0.8906, 0.5287], ["Ni", "2i", 0.3038, 0.2454, 0.5415], ["Ni", "2i", 0.3165, 0.0991, 0.0371], ["Ni", "2i", 0.3192, 0.7427, 0.0487], ["Ni", "2i", 0.4833, 0.7062, 0.2764], ["Ni", "2i", 0.4857, 0.3825, 0.242]]}}, "values": {"formation_energy_eV_per_atom": -0.456, "energy_above_hull_meV_per_atom": 45, "cohesive_energy_eV_per_atom": 5.58, "band_gap_eV": 0.0, "states_at_fermi_level_per_eV_per_atom": 0.64, "unenhanced_sommerfeld_coefficient_mJ_per_K2_per_mol_of_atoms": 1.5, "density_g_per_cm3": 11.71, "volume_Å3_per_atom": 13.01, "magnetic_order": "none", "formation_energy_with_spin_orbit_eV_per_atom": -0.461, "band_gap_with_spin_orbit_eV": 0.0, "states_at_fermi_level_with_spin_orbit_per_eV_per_atom": 0.64, "dimensions_of_bonding": 3, "is_polar": false, "nearest_neighbours_Å": {"Ni–Ni": 2.35, "Hf–Ni": 2.56}, "neighbours": {"Hf1": "12 Ni at 2.57 to 2.85 Å and 4 Hf at 3.32 to 3.55 Å", "Hf2": "12 Ni at 2.61 to 2.88 Å and 4 Hf at 3.28 to 3.48 Å", "Hf3": "12 Ni (10 at 2.56 to 2.76 and 2 at 3.28 to 3.37 Å) and 4 Hf (1 at 3.09, 2 at 3.46 and 1 at 3.48 Å)", "Hf4": "13 Ni at 2.60 to 3.06 Å and 2 Hf at 3.32 and 3.39 Å", "Ni1": "8 Ni at 2.39 to 2.55 Å and 4 Hf (2 at 2.74 and 2 at 2.76 Å) [icosahedron]", "Ni2": "7 Ni at 2.39 to 2.50 Å and 5 Hf at 2.68 to 2.93 Å [icosahedron]", "Ni3": "7 Ni at 2.39 to 2.55 Å and 5 Hf at 2.63 to 2.82 Å [distorted icosahedron]", "Ni4, Ni8 and Ni9": "8 Ni at 2.35 to 2.83 Å and 4 Hf at 2.58 to 2.81 Å", "Ni5": "7 Ni at 2.39 to 2.81 Å and 5 Hf at 2.60 to 2.72 Å", "Ni6": "7 Ni at 2.45 to 2.95 Å and 5 Hf at 2.56 to 2.64 Å", "Ni7": "8 Ni at 2.39 to 2.90 Å and 5 Hf (3 at 2.61 to 2.65 and 2 at 3.06 to 3.28 Å)", "Ni10": "7 Ni at 2.44 to 2.71 Å and 5 Hf at 2.60 to 2.88 Å", "Ni11": "7 Ni at 2.35 to 2.95 Å and 4 Hf at 2.63 to 2.66 Å"}, "lowest_mixture_of_other_formulas": [{"formula": "HfNi3", "space_group": "P6_3/mmc", "share_of_atoms": 0.897, "formation_energy_eV_per_atom": -0.501}, {"formula": "HfNi", "space_group": "Cmcm", "share_of_atoms": 0.103, "formation_energy_eV_per_atom": -0.5, "structure_is_from": "the Materials Project"}], "energy_above_that_mixture_meV_per_atom": 45}, "notes_on_the_results": {"notes": ["The relaxed crystal is itself among the listed phases, one from the Materials Project, and the Materials Project or the COD lists a sample in its space group.", "No lower state came from starting with parallel or opposed spins."]}, "run_times": {"relaxation_and_ground_state": ["The learned potential PET-OMat, first guess at the structure, which DFT may not use (29 atoms): 9 s on 4 vCPUs (AMD EPYC).", "r²SCAN single point, 12 runs: from 23 s (29 atoms, 96 k-points, light settings) to 2.6 min (58 atoms, 48 k-points, spin-polarised, light settings) on 16 vCPUs (AMD EPYC), summing to 16 min.", "r²SCAN relaxation (29 atoms, 120 k-points, 5 steps): 94 s on 16 vCPUs (AMD EPYC).", "r²SCAN single point with band energies (29 atoms, 140 k-points, bands at 357 k-points): 1.7 min on 16 vCPUs (AMD EPYC).", "r²SCAN single point with density of states (29 atoms, 60 k-points, 480-point k-mesh for the density of states): 61 s on 16 vCPUs (AMD EPYC).", "r²SCAN+SOC single point with density of states (29 atoms, 60 k-points, 480-point k-mesh for the density of states): 6.8 min on 16 vCPUs (AMD EPYC).", "Together these used 7.2 vCPU-hours."]}}